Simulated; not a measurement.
{"formula": "Na2Se", "space_group": "Fm-3m", "property": "point defect", "of": {"defect": "Br on Se's site"}, "method": {"name": "HSE06 supercell at one k-point, with the atoms held where r²SCAN+rVV10 left them after a search in PBEsol, and corrected for its size", "program": "VASP 6.6.1, with our DFT code for the band gap and the permittivities, and pydefect 0.10.1 for the correction"}, "notes": ["Charges from +1 to −1 were calculated, in a supercell of 48 atoms whose images lie 11.7 Å apart. There, at one mean-value k-point, away from Γ, VASP relaxed nine defect structures with PBEsol, and then, with r²SCAN+rVV10, the best at each charge that the defect held. A relaxation stops, often at its first step in the second functional, once it is predicted to gain under 4 meV more in the first or 8 meV in the second, and that gain is counted. One that runs out of steps may have up to 50 meV left. The size correction (after Kumagai and Oba) uses a static permittivity of 6.3.", "Only the nearest neighbours are listed, so longer bonds may be left out.", "The remaining notes are on the crystal's structure and ground state.", "The gap in r²SCAN+rVV10 is typically 20 to 30% too narrow, by our tests."], "caution": "Some of these results are doubtful; see the notes after them.", "values": {"host_band_gap_eV": 3.04, "stable_charges": [1, 0], "transition_levels": [{"charges": "+1/0", "above_valence_band_eV": 2.96, "below_conduction_band_eV": 0.09, "kind": "shallow donor"}]}, "structure": {"cell": {"a": 6.751}, "sites": [["Na", "8c", 0.25, 0.25, 0.25], ["Se", "4a", 0, 0, 0]], "relaxed_in": "r²SCAN+rVV10", "starting_structure": "a measured one from the Crystallography Open Database"}, "ground_state": {"method": "r²SCAN+rVV10", "program": "our DFT code", "energy_above_hull_meV_per_atom": 0, "magnetic_order": "none"}, "notes_on_the_results": {"notes": ["VASP then ran HSE06 on two of the defect's structures and on the perfect cell, with the atoms held. Those are the states that were stable in r²SCAN or might become so, and the hybrid hasn't tested any other charge. The valence-band top is the perfect cell's highest level, moved by r²SCAN's step from its k-point to the true top, and the gap of 3.0 eV is HSE06's by our DFT code.", "As the Fermi level rises through the gap, the defect's charge goes from +1 to 0. (+1/0) is shallow: no deeper state of its electron was found, and a hydrogen-like model with a calculated band mass of 0.26 free-electron masses binds it by roughly 0.089 eV. No negative state was found to be stable in the gap.", "Counting from the valence-band top, the study from r²SCAN+rVV10's energies, in the same gap, has (+1/0) shallow, about 0.089 eV from the conduction-band bottom by a hydrogen-like model.", "At a charge of +1, it has 8 Na at 3.09 Å, where Se had 8 Na at 2.92 Å.", "In HSE06 some of the charge is in a band at a charge of 0, so that state is left out.", "At a charge of −1 the extra electrons spread widely from each of the search's usual starting structures that settled in PBEsol, whose conduction band lies too low. So three distorted starting structures were relaxed again at a k-point where that band lies 1.03 eV higher. None gave a settled structure with those electrons localised in the gap. A DX centre isn't ruled out.", "These further numbers aren't settled. A state at a charge of 0 isn't counted, since some of the charge is in a band. If it is counted, then by HSE06's own states, at +1 and 0, (+1/0) lies 0.11 eV inside the conduction band. The energy of so spread an electron depends on the cell. At its one k-point, the perfect crystal's lowest empty level lies 0.61 eV above the conduction-band bottom, and the electron gains up to 0.11 eV by exchange with itself.", "A shallow level's depth isn't the hybrid's own, since the model takes its mass and permittivity from the study in r²SCAN. HSE06 often makes so wide a gap too narrow, by a few tenths of an eV or, in the widest, by over 2 eV, so levels may lie further from one edge or both than is given, and one just inside the true gap may be missed.", "The remaining notes are on the crystal's structure and ground state.", "Learned potentials relaxed some other structures of this formula and put them higher, and DFT didn't calculate them, so one may still be lower."], "on_the_method": {"known_error": "Twenty donors' levels were 0.13 eV from measured ones on average, but the eight deeper than 0.1 eV were 0.3 off and the worst 1.2."}}, "run_times": {"this_property": ["Our DFT code, r²SCAN single point, 2 runs (3 atoms): 4 s (5×5×5 k-mesh) and 5 s (8×8×8 k-mesh) on 4 vCPUs (AMD EPYC).", "Our DFT code, r²SCAN single point with band energies, 2 runs (3 atoms, 5×5×5 k-mesh): 5 s (bands at 9 k-points) and 6 s (bands at 47 k-points) on 4 vCPUs (AMD EPYC).", "Our DFT code, HSE06 single point with band energies (3 atoms, 5×5×5 k-mesh, bands at 1 k-point): 8 s on 16 vCPUs (AMD EPYC).", "Our DFT code, r²SCAN single point with band energies (3 atoms, 6×6×6 k-mesh, bands at 4 k-points): 6 s on 4 vCPUs (AMD EPYC).", "Our DFT code, r²SCAN DFPT Γ-point phonons, permittivity and Born charges with their ground state (3 atoms, 6×6×6 k-mesh, further k-points of its own for the field's response): 21 s on 4 vCPUs (AMD EPYC).", "pydefect, finite-size charge corrections, 9 runs: 2 s each on 4 vCPUs (AMD EPYC), summing to 18 s.", "Its runs, timed or not, include those on the perfect crystal, and the semilocal search for the defect's structures."]}}